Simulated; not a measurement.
{"formula": "Cs2RbScF6", "space_group": "Fm-3m", "property": "orbital make-up of the electronic states", "method": {"name": "r²SCAN, with Löwdin's projections of the states", "program": "our DFT code", "known_error": "In our tests on 61 crystals, our DFT code and VASP agreed within 0.05 eV on a centre and 1 point on a share nine times in ten, but another choice of orbitals often changes a share by 10 to 60% of itself, and typically moves a centre by 0.1 eV, or by 0.3 for an early metal's d and 0.7 for a metal's p."}, "notes": ["Our DFT code projects the states on free atoms' orbitals, made orthogonal by Löwdin's method, and our own script averages over energy, so counts and shares are approximate.", "A shell's centre is the mean energy of the middle 80% of its filled states, over all its element's atoms, and its marks are the means around their 10% and 90% points. Its count includes its share of the bonds, so a formally empty shell has one too.", "What a shell has below the lowest energy that is counted, as in the 2s bands of N, O and F, is left out, so its count can be short.", "Energies are from the valence-band top, and states are counted down to −12 eV, or −17 for Cs 5p and Rb 4p. A shell may have gaps between its marks, so its centre is a mean and needn't be a level. Weight in a distant band can pull a mark far out, and the centre too.", "The shares of the highest filled and the lowest empty state are means over any states that are degenerate with them. Those within 0.3 eV can differ, since a flatter band nearby can outweigh that state.", "The empty d shell of Cs isn't projected on, so the other atoms' shares take in part of that weight.", "The d shell of Sc is wide enough to take in part of the neighbours' states, so its weight in the filled states can be too high.", "These states are calculated without spin–orbit coupling, which would split Cs 5p and Rb 4p.", "The remaining notes are on the crystal's structure and ground state.", "The gap of a halide in r²SCAN is typically 25 to 35% too narrow, by our tests."], "caution": "Some of these results are doubtful; see the notes after them.", "structure": {"cell": {"a": 9.372}, "sites": [["Cs", "8c", 0.25, 0.25, 0.25], ["Rb", "4a", 0, 0, 0], ["Sc", "4b", 0.5, 0.5, 0.5], ["F", "24e", 0.2847, 0, 0]], "relaxed_in": "r²SCAN", "starting_structure": "a calculated one from the Materials Project"}, "values": {"filled_shells": {"Cs 5p": {"electrons_per_atom": 5.9, "centre_eV": -4.62, "lower_mark_eV": -4.8, "upper_mark_eV": -4.2}, "Rb 4p": {"electrons_per_atom": 6.0, "centre_eV": -6.48, "lower_mark_eV": -6.5, "upper_mark_eV": -5.5}, "Sc 3d": {"electrons_per_atom": 1.1, "centre_eV": -1.34, "lower_mark_eV": -2.1, "upper_mark_eV": -1.1}, "F 2p": {"electrons_per_atom": 5.7, "centre_eV": -0.7, "lower_mark_eV": -1.5, "upper_mark_eV": -0.1}}, "shares_within_0.3_eV_of_the_valence_band_top_percent": {"F 2p": 98, "the rest": 2}, "shares_within_0.3_eV_of_the_conduction_band_bottom_percent": {"Sc 3d": 12, "F 2p": 2, "the rest": 86}, "shares_of_the_highest_filled_state_percent": {"F 2p": 100}, "shares_of_the_lowest_empty_state_percent": {"the rest": 100}}, "ground_state": {"method": "r²SCAN", "program": "our DFT code", "energy_above_hull_meV_per_atom": 0, "magnetic_order": "none"}, "notes_on_the_results": {"notes": ["The highest energy at which Cs 5p holds most of the states is −4.42 eV, and the next band begins 2.70 eV above that. The highest energy at which Rb 4p holds most of the states is −6.42 eV, and the next band begins 1.50 eV above that.", "The rest of the states lies in shells that aren't named, such as most elements' outer s, or in no orbital, as between the atoms. At the conduction-band bottom it is so large that the named shells are a poor description. Most metals' empty p shells aren't projected on, so their neighbours' counts and shares take in part of that weight."]}, "run_times": {"this_property": ["Our DFT code, r²SCAN single point with density of states (10 atoms, 5×5×5 k-mesh, 10×10×10 k-mesh for the density of states): 10 s on 16 vCPUs (Intel Xeon)."]}}